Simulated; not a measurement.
{"material": "amorphous SiO₂/largely crystalline HfO₂ with an oxide layer of 75% Nb and 25% Sr", "family": "dipole layers between amorphous silica and largely crystalline hafnia", "design": {"dopant": "Sr", "codopant": "Nb", "share": 75}, "added_cations_1e14_per_cm2": {"Nb": 5.44, "Sr": 1.81}, "method": "Learned potentials made this structure. NEP89 quenched the two films, and PET-MAD relaxed them, and then, with every mass set to 25 u, melted the middle of the stack at 5000 K, held it at 3200 K for 4.5 ps, cooled it to 1400 K in 9 ps and then to 100 K, and relaxed it. r²SCAN at 500 eV (PAW, Γ point, dipole correction) then relaxed it for up to 12 steps, towards 0.12 eV/Å. Atoms tagged 0 stayed where the potentials put them, and those tagged 2 moved as one body. The undoped stacks' and crystalline oxides' values were calculated beforehand in the DFT code, with the same PAW files. A threshold shift is the vacuum step of a blank, which is the same stack with a layer of HfO₂, less this stack's.", "check_against_measurements": "This method missed its check: for six elements, differences between mean shifts were 0.32 V off, where 0.25 was allowed and predicting no change gives 0.44. That supports a large change's direction, and not its size. The other quantities are unchecked. No measured shift was compared for Nb. Measured with Sr alone, in other stacks: the most negative of five caps of unknown dose (Kirsch et al., Applied Physics Letters, 2008), whose shifts were 0.25 to 0.6 V in size (Sivasubramani et al., VLSI Symposium 2007).", "limits": "There is no silicon channel, gate metal or fixed charge, and the layer was put at the interface by hand. The potentials have no explicit long-range electrostatics. PET-MAD's energies favour large dipoles more than r²SCAN's do, so it probably exaggerates differences between layers. The slab's free faces can set its gap. The melt's height is fixed by an assumed volume for each oxide, which the added thickness mostly repeats.", "note": "This is one small glass. Its step scatters from glass to glass by 0.6 to 1.2 V, depending on the layer, so only the mean of many is a prediction. A state's shares are as the DFT code divides it among the atoms, and another division would give other shares.", "zero_of_the_shifts": "The blank only adds HfO₂ to HfO₂, which should shift nothing, yet its vacuum step lies 0.26 ± 0.05 V from that of the stack with no layer, for an unknown cause. So the zero of these shifts is unsure by about that much, and those from the blank were mostly more negative than the measured ones.", "threshold_shift_of_all_cells_V": {"mean": -0.516, "standard_error": 0.071, "cells": 128, "mean_from_the_stack_with_no_layer": -0.252}, "r2SCAN": {"vacuum_step_hafnia_less_silica_eV": 0.255, "slab_gap_eV": 3.243, "highest_filled_state_shares": {"Si": 0.0, "O": 0.96, "Hf": 0.04, "Sr": 0.0, "Nb": 0.0}, "lowest_empty_state_shares": {"Si": 0.01, "O": 0.31, "Hf": 0.02, "Sr": 0.0, "Nb": 0.65}, "threshold_shift_V": -2.034, "largest_force_left_eV_per_angstrom": 0.066, "dopants": {"Nb": {"effective_coordination_number": 4.91, "oxygen_bond_angstrom": 1.933, "share_of_its_oxygens_on_Si": 0.42, "share_of_its_oxygens_on_Hf": 0.31}, "Sr": {"effective_coordination_number": 6.91, "oxygen_bond_angstrom": 2.605, "share_of_its_oxygens_on_Si": 0.53, "share_of_its_oxygens_on_Hf": 0.4}}, "Si_O_Si_bridges": 42, "oxygens_on_one_Si": 12, "O_O_bonds": 0}, "structure_from_the_learned_potentials": {"cell_angstrom": [10.5, 10.5, 30.0], "elements": "Si O O Si O O O O O O O O O O Si O O O O Si O Si O Si O O O Si O O Si O Si Si O O O O O Si O O Si Si Si Si Si O O O O O O Si Si O O O Si Si Si Si O O O O O O Si Si O O O O O Hf O O Hf Hf O O O Hf Hf O Hf O Hf O O Hf O O O O O O O O O O Hf Hf O Hf O Hf Hf Hf O O Hf O O O O O O O O Hf O O O O O O Hf O O Hf O Hf Hf O Hf O Hf Hf Hf O O O Sr O O O O O Nb O O O O O O O Nb Nb O O O O O Sr Nb Nb Nb", "tags": "0110000011001011011111110101001001100110111010111110011011000011000001101222211212122212221112222212212111211111211122111211212112221111222121221111111111111111111111111", "positions_angstrom": [[5.218, 5.362, 8.169], [1.249, 6.338, 12.149], [7.91, 3.895, 9.471], [4.324, 3.213, 6.28], [1.137, 1.319, 6.096], [6.629, 0.207, 6.298], [0.399, 10.289, 8.25], [4.559, 6.758, 7.61], [1.75, 5.211, 9.776], [4.528, 2.31, 15.049], [2.836, 3.386, 5.638], [2.194, 7.564, 6.826], [0.807, 7.971, 10.071], [7.838, 1.337, 8.416], [1.436, 3.596, 9.403], [9.767, 5.826, 10.287], [4.456, 1.588, 6.409], [8.962, 9.261, 9.771], [5.17, 6.294, 12.062], [9.203, 2.304, 12.345], [5.508, 5.613, 9.742], [4.58, 9.63, 9.586], [8.023, 3.279, 12.845], [3.14, 2.93, 14.524], [0.028, 6.51, 5.678], [0.177, 3.009, 12.317], [10.154, 7.907, 7.831], [0.785, 6.391, 10.583], [5.563, 3.87, 5.404], [4.366, 4.037, 7.703], [1.49, 2.072, 12.019], [4.326, 9.26, 6.458], [7.028, 4.199, 6.106], [9.319, 4.675, 9.224], [7.405, 7.39, 10.98], [3.38, 8.829, 8.822], [7.637, 2.713, 6.314], [5.352, 8.302, 10.085], [1.004, 0.551, 12.061], [1.472, 2.885, 6.375], [3.349, 7.103, 13.68], [9.119, 8.823, 12.288], [6.646, 2.903, 13.658], [0.607, 7.782, 6.508], [1.745, 7.18, 13.506], [0.201, 0.11, 6.629], [8.058, 8.884, 11.07], [7.021, 10.122, 11.358], [2.141, 2.708, 10.593], [8.8, 1.792, 10.844], [5.839, 1.721, 12.74], [1.792, 2.91, 7.966], [9.182, 0.542, 6.317], [5.847, 6.928, 10.782], [7.754, 2.281, 9.72], [9.522, 5.233, 7.727], [4.522, 0.127, 10.898], [1.222, 6.863, 15.017], [10.381, 8.952, 9.063], [7.81, 1.194, 6.814], [5.103, 0.162, 6.85], [3.623, 8.076, 7.397], [10.346, 3.442, 9.44], [6.244, 2.056, 10.323], [5.194, 0.178, 8.458], [0.514, 9.245, 5.794], [6.644, 5.122, 7.401], [0.252, 3.848, 5.902], [9.777, 5.136, 6.14], [5.93, 0.825, 11.392], [2.748, 2.329, 13.019], [8.309, 4.967, 5.418], [3.76, 1.812, 20.247], [5.44, 8.459, 22.771], [5.441, 5.74, 22.587], [1.943, 6.994, 24.168], [1.942, 5.741, 22.587], [7.579, 0.496, 16.641], [8.921, 5.997, 20.513], [5.438, 1.739, 24.16], [5.408, 9.975, 15.765], [3.688, 0.446, 24.525], [5.439, 9.904, 18.97], [7.189, 9.577, 23.057], [0.19, 4.332, 23.074], [1.937, 3.214, 22.778], [3.741, 8.587, 19.144], [7.186, 2.886, 24.594], [8.937, 1.739, 24.163], [8.94, 3.217, 22.782], [0.246, 1.882, 20.729], [1.747, 8.02, 16.559], [8.941, 9.956, 18.831], [7.189, 8.141, 24.591], [1.933, 0.491, 22.574], [8.944, 5.745, 22.593], [8.936, 0.492, 22.574], [1.942, 8.461, 22.77], [1.643, 4.695, 18.859], [0.187, 2.886, 24.596], [5.438, 0.488, 22.573], [4.826, 6.069, 16.0], [3.69, 4.329, 23.067], [1.992, 0.799, 20.381], [0.153, 4.561, 20.976], [5.384, 5.928, 20.436], [3.691, 8.143, 24.589], [1.976, 5.887, 20.423], [7.288, 3.431, 19.202], [0.132, 3.387, 19.32], [7.268, 4.545, 20.963], [1.6, 2.036, 18.576], [5.44, 6.993, 24.17], [5.725, 4.691, 18.924], [3.674, 4.661, 20.908], [0.169, 9.868, 20.857], [7.186, 0.444, 24.53], [3.693, 5.698, 24.542], [0.28, 7.057, 20.714], [7.112, 7.07, 20.741], [8.959, 4.674, 18.949], [3.691, 9.577, 23.053], [2.023, 2.446, 15.615], [8.92, 7.473, 19.12], [7.191, 5.698, 24.547], [3.625, 7.138, 20.537], [8.941, 8.464, 22.779], [3.631, 9.827, 20.902], [8.929, 0.783, 20.428], [5.44, 3.213, 22.775], [0.198, 5.698, 24.55], [1.936, 1.739, 24.161], [10.458, 8.578, 17.243], [5.372, 0.685, 20.495], [7.143, 8.501, 19.264], [6.057, 2.305, 17.86], [0.192, 9.579, 23.055], [0.185, 0.444, 24.53], [8.943, 6.996, 24.175], [0.154, 8.518, 19.315], [7.189, 4.331, 23.072], [1.998, 9.999, 18.779], [3.688, 2.887, 24.591], [0.195, 8.142, 24.589], [4.374, 3.94, 11.514], [3.758, 8.278, 17.031], [1.942, 9.902, 15.909], [6.981, 2.311, 15.092], [10.399, 0.946, 16.808], [7.033, 1.863, 20.502], [10.295, 9.886, 13.261], [3.316, 4.504, 14.168], [9.25, 1.026, 13.307], [1.876, 7.444, 18.644], [9.644, 9.524, 14.945], [3.825, 1.145, 17.177], [5.445, 7.394, 18.86], [5.98, 7.562, 14.463], [4.801, 5.957, 14.182], [2.007, 0.981, 16.922], [7.213, 8.359, 17.097], [5.83, 4.301, 13.575], [7.266, 9.833, 20.894], [8.973, 2.187, 18.937], [1.278, 8.7, 13.201], [3.731, 3.486, 18.411], [5.596, 8.137, 16.217], [9.173, 10.138, 16.773], [5.764, 1.32, 16.291]]}, "structure_after_r2SCAN": {"cell_angstrom": [10.5, 10.5, 30.0], "elements": "Si O O Si O O O O O O O O O O Si O O O O Si O Si O Si O O O Si O O Si O Si Si O O O O O Si O O Si Si Si Si Si O O O O O O Si Si O O O Si Si Si Si O O O O O O Si Si O O O O O Hf O O Hf Hf O O O Hf Hf O Hf O Hf O O Hf O O O O O O O O O O Hf Hf O Hf O Hf Hf Hf O O Hf O O O O O O O O Hf O O O O O O Hf O O Hf O Hf Hf O Hf O Hf Hf Hf O O O Sr O O O O O Nb O O O O O O O Nb Nb O O O O O Sr Nb Nb Nb", "tags": "0110000011001011011111110101001001100110111010111110011011000011000001101222211212122212221112222212212111211111211122111211212112221111222121221111111111111111111111111", "positions_angstrom": [[5.218, 5.362, 8.169], [1.278, 6.286, 12.082], [7.906, 3.885, 9.465], [4.324, 3.213, 6.28], [1.137, 1.319, 6.096], [6.629, 0.207, 6.298], [0.399, 10.289, 8.25], [4.559, 6.758, 7.61], [1.727, 5.228, 9.698], [4.534, 2.275, 14.992], [2.836, 3.386, 5.638], [2.194, 7.564, 6.826], [0.806, 7.972, 10.051], [7.838, 1.337, 8.416], [1.428, 3.606, 9.392], [9.758, 5.826, 10.27], [4.456, 1.588, 6.409], [8.936, 9.251, 9.713], [5.172, 6.262, 12.034], [9.227, 2.266, 12.352], [5.514, 5.606, 9.728], [4.58, 9.627, 9.59], [8.051, 3.242, 12.854], [3.14, 2.892, 14.492], [0.028, 6.51, 5.678], [0.193, 2.987, 12.306], [10.154, 7.907, 7.831], [0.78, 6.387, 10.543], [5.563, 3.87, 5.404], [4.366, 4.037, 7.703], [1.507, 2.059, 11.989], [4.326, 9.26, 6.458], [7.028, 4.199, 6.106], [9.314, 4.665, 9.224], [7.406, 7.383, 10.937], [3.38, 8.829, 8.822], [7.637, 2.713, 6.314], [5.338, 8.29, 10.08], [1.041, 0.536, 12.0], [1.472, 2.885, 6.375], [3.358, 7.064, 13.639], [9.164, 8.796, 12.208], [6.668, 2.877, 13.661], [0.607, 7.782, 6.508], [1.761, 7.138, 13.432], [0.201, 0.11, 6.629], [8.069, 8.872, 11.038], [7.027, 10.099, 11.327], [2.145, 2.726, 10.568], [8.809, 1.78, 10.839], [5.876, 1.684, 12.74], [1.792, 2.91, 7.966], [9.182, 0.542, 6.317], [5.85, 6.918, 10.771], [7.755, 2.27, 9.73], [9.522, 5.233, 7.727], [4.522, 0.121, 10.897], [1.186, 6.799, 14.907], [10.381, 8.952, 9.063], [7.81, 1.194, 6.814], [5.103, 0.162, 6.85], [3.623, 8.076, 7.397], [10.34, 3.432, 9.425], [6.244, 2.04, 10.322], [5.194, 0.178, 8.458], [0.514, 9.245, 5.794], [6.644, 5.122, 7.401], [0.252, 3.848, 5.902], [9.777, 5.136, 6.14], [5.94, 0.801, 11.392], [2.779, 2.324, 12.963], [8.309, 4.967, 5.418], [3.732, 1.682, 20.11], [5.422, 8.325, 22.614], [5.424, 5.606, 22.43], [1.926, 6.86, 24.012], [1.925, 5.607, 22.43], [7.562, 0.402, 16.517], [8.905, 5.868, 20.364], [5.42, 1.605, 24.003], [5.404, 9.896, 15.637], [3.671, 0.312, 24.368], [5.428, 9.794, 18.812], [7.172, 9.443, 22.9], [0.173, 4.198, 22.918], [1.92, 3.08, 22.621], [3.728, 8.477, 19.01], [7.169, 2.752, 24.438], [8.919, 1.605, 24.006], [8.922, 3.083, 22.625], [0.224, 1.768, 20.587], [1.735, 7.946, 16.446], [8.932, 9.843, 18.707], [7.172, 8.007, 24.434], [1.916, 0.356, 22.417], [8.926, 5.611, 22.436], [8.919, 0.358, 22.417], [1.924, 8.327, 22.614], [1.618, 4.575, 18.706], [0.17, 2.752, 24.439], [5.421, 0.354, 22.416], [4.863, 6.017, 15.961], [3.672, 4.195, 22.91], [1.966, 0.672, 20.251], [0.131, 4.436, 20.816], [5.367, 5.805, 20.277], [3.674, 8.008, 24.433], [1.962, 5.763, 20.273], [7.276, 3.312, 19.075], [0.105, 3.268, 19.17], [7.254, 4.424, 20.805], [1.577, 1.911, 18.444], [5.423, 6.859, 24.013], [5.718, 4.575, 18.764], [3.658, 4.533, 20.731], [0.171, 9.749, 20.701], [7.169, 0.31, 24.373], [3.676, 5.564, 24.385], [0.266, 6.932, 20.575], [7.088, 6.947, 20.591], [8.939, 4.553, 18.798], [3.673, 9.443, 22.896], [1.999, 2.384, 15.537], [8.905, 7.35, 18.982], [7.173, 5.564, 24.39], [3.616, 7.013, 20.384], [8.923, 8.33, 22.622], [3.613, 9.702, 20.738], [8.908, 0.677, 20.301], [5.423, 3.079, 22.618], [0.18, 5.564, 24.393], [1.919, 1.605, 24.005], [10.442, 8.483, 17.12], [5.361, 0.576, 20.343], [7.133, 8.385, 19.142], [6.007, 2.124, 17.823], [0.174, 9.445, 22.898], [0.168, 0.31, 24.373], [8.925, 6.862, 24.018], [0.135, 8.386, 19.187], [7.172, 4.197, 22.915], [1.989, 9.895, 18.599], [3.67, 2.753, 24.434], [0.177, 8.008, 24.432], [4.403, 3.892, 11.518], [3.74, 8.212, 16.892], [1.898, 9.813, 15.745], [6.987, 2.306, 15.102], [10.371, 0.856, 16.657], [7.021, 1.75, 20.385], [10.342, 9.834, 13.222], [3.32, 4.467, 14.148], [9.286, 0.972, 13.286], [1.866, 7.335, 18.51], [9.638, 9.4, 14.843], [3.801, 1.024, 17.03], [5.435, 7.29, 18.684], [5.981, 7.507, 14.391], [4.81, 5.91, 14.148], [1.984, 0.866, 16.812], [7.24, 8.301, 16.974], [5.846, 4.267, 13.533], [7.246, 9.718, 20.74], [8.949, 2.057, 18.798], [1.332, 8.66, 13.086], [3.709, 3.367, 18.31], [5.599, 8.07, 16.151], [9.149, 10.043, 16.683], [5.749, 1.219, 16.213]]}, "run_times": ["melt and quench of 2 cells with the learned potential PET-MAD, 64 runs (169 atoms): 2,205 to 4,944 s each on 4 vCPUs (AMD EPYC, Intel Xeon).", "r²SCAN relaxation, 128 runs (169 atoms): 111 to 1,099 s each on 16 vCPUs (AMD EPYC, Intel Xeon).", "HSE06 single point, 4 runs (169 atoms): 455 to 618 s each on 16 vCPUs (AMD EPYC)."]}